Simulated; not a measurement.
{"formula": "K2ZnPH", "space_group": "P2_1/m", "property": "electric field gradients and quadrupole couplings", "method": {"name": "r²SCAN", "program": "dft", "known_error": "In our tests on 74 crystals, 83 quadrupole couplings of various elements lay typically 10% from the measured ones, and within 25% four times in five, though small ones can be far off."}, "notes": ["The gradients are for atoms at rest. Vzz is the tensor's principal value of largest size. A coupling is the size of eQVzz/h, for the isotope's tabulated quadrupole moment Q (Stone, IAEA, INDC(NDS)-0833, 2021). A site's number counts its element's sites in the structure's order.", "Our tests had no ²H.", "The remaining notes are on the crystal's structure and ground state.", "The gap in r²SCAN is typically 20 to 30% too narrow, by our tests."], "structure": {"cell": {"a": 6.825, "b": 4.04, "c": 9.349, "beta": 109.65}, "sites": [["K", "2e", 0.1848, 0.25, 0.4056], ["K", "2e", 0.2253, 0.25, 0.9531], ["Zn", "2e", 0.5353, 0.25, 0.7519], ["P", "2e", 0.6401, 0.25, 0.2865], ["H", "2e", 0.7996, 0.25, 0.8248]], "relaxed_in": "r²SCAN", "starting_structure": "a calculated one from the Alexandria database"}, "values": {"sites": {"K1": {"Vzz_1e21_V_per_m2": 1.15, "asymmetry": 0.65, "isotope": "39K", "quadrupole_coupling_size_MHz": 1.68, "highest_NQR_line_MHz": 0.897}, "K2": {"Vzz_1e21_V_per_m2": -1.27, "asymmetry": 0.56, "isotope": "39K", "quadrupole_coupling_size_MHz": 1.86, "highest_NQR_line_MHz": 0.976}, "Zn": {"Vzz_1e21_V_per_m2": 15.8, "asymmetry": 0.37, "Vzz_axis": "along c", "isotope": "67Zn", "quadrupole_coupling_size_MHz": 46.6, "highest_NQR_line_MHz": 13.6}, "P": {"Vzz_1e21_V_per_m2": 2.27, "asymmetry": 0.54}, "H": {"Vzz_1e21_V_per_m2": 0.56, "asymmetry": 0.11, "isotope": "2H", "quadrupole_coupling_size_MHz": 0.039, "highest_NQR_line_MHz": 0.03}}}, "ground_state": {"method": "r²SCAN", "program": "dft", "energy_above_hull_meV_per_atom": 28, "magnetic_order": "none"}, "run_times": {"this_property": ["r²SCAN single point with electric field gradients (10 atoms, 160 k-points): 18 s on 4 vCPUs (Intel Xeon)."]}}